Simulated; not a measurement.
{"formula": "CrMnB", "space_group": "Fddd", "property": "altermagnetism and spin splitting", "method": {"name": "r²SCAN", "program": "dft", "known_error": "Its classing of a given order agreed with a second analysis for all 137 antiferromagnets in our tests, so it is as sure as the calculated order and structure."}, "notes": ["The remaining notes are on the crystal's structure and ground state.", "r²SCAN puts the magnetic metals Cr, Fe and Co too low in energy beside many of their compounds, so one that has been made can seem unstable, most of all where that element is among its competing phases.", "r²SCAN can give a metal moments that are too large, or that the real one lacks, and can choose the wrong order."], "values": {"is_altermagnet": false, "largest_spin_moment_within_a_sphere_μB": 2.29, "best_other_order_less_best_altermagnet_meV_per_magnetic_atom": -55}, "structure": {"origin_choice": 2, "cell": {"a": 4.222, "b": 7.341, "c": 14.458}, "sites": [["Cr", "16g", 0.125, 0.125, 0.0434], ["Mn", "16f", 0.125, 0.457, 0.125], ["B", "16g", 0.125, 0.125, 0.5006]], "relaxed_in": "r²SCAN", "starting_structure": "a calculated one from the Open Quantum Materials Database"}, "ground_state": {"method": "r²SCAN", "program": "dft", "energy_above_hull_meV_per_atom": 59, "magnetic_order": "antiferromagnetic"}, "notes_on_the_results": {"notes": ["In the calculated order, spins are opposed in all of the Mn–Mn pairs at 2.43 Å and in all at 2.47 Å. The real crystal's pattern can be another.", "It isn't an altermagnet, since an inversion takes one spin's atoms to the other's, which makes the two spins' bands the same at every k-point. Of the orders that were searched, the best altermagnet lies 55 meV per Mn higher. That compares the best order of each sort on the structure and k-points of the search's rougher runs, and so leaves out what each gains by relaxing."]}}